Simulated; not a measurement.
{"formula": "NH6AsO4", "space_group": "I-42d", "property": "relaxed structure and ground state", "method": {"name": "HSEsol", "program": "dft", "in_general": "The crystal is relaxed with density functional theory in a plane-wave PAW code, using HSEsol, a hybrid of PBEsol with a quarter of exact exchange at short range, with spin. DFT starts from a learned potential's guess (PET-MAD or PET-OMat) where that lies near the starting structure, and from the starting structure too where the guess goes far. A few collinear magnetic orders are tried wherever a moment survives, and the relaxation keeps the starting symmetry unless such an order lowers it. All this is at 0 K, for perfectly ordered crystals, without zero-point energy, spin–orbit coupling, a Hubbard U or long-range dispersion forces. Here r²SCAN relaxes each crystal first and searches its magnetic orders. HSEsol then relaxes it again on a coarser k-mesh, and its energy is corrected to the usual mesh by the change that r²SCAN shows between the two. In HSE06, where we tested it, that leaves an error of about 2 meV per atom in an insulator, and up to 20 in a metal. Where both functionals give a crystal no moments and a gap of over 0.15 eV, and r²SCAN shows that the coarser mesh displaces its structure, that is corrected in the same way.", "caveats": ["HSEsol keeps HSE06's screening length, which HSE06's authors chose partly by its agreement with 13 solids' measured band gaps, and this crystal may have been among them.", "In the real crystal, the H of each of the shortest hydrogen bonds lies in one of two places at random. Here it lies midway between them."]}, "structure": {"cell": {"a": 7.45, "c": 8.087}, "sites": [["N", "4a", 0, 0, 0], ["H", "8d", 0.3421, 0.25, 0.125], ["H", "16e", 0.0201, 0.613, 0.3219], ["As", "4b", 0, 0, 0.5], ["O", "16e", 0.0901, 0.6638, 0.8658]], "relaxed_in": "HSEsol", "starting_structure": "a calculated one from the Materials Project", "before_relaxation": {"space_group": "I-42d", "cell": {"a": 7.633, "c": 8.01}, "sites": [["N", "4a", 0, 0, 0], ["H", "8d", 0.3428, 0.25, 0.125], ["H", "16e", 0.0155, 0.6114, 0.323], ["As", "4b", 0, 0, 0.5], ["O", "16e", 0.0913, 0.6644, 0.8693]]}}, "values": {"volume_Å3_per_atom": 9.35, "density_g_per_cm3": 2.35, "formation_energy_eV_per_atom": -0.994, "band_gap_eV": 6.41, "least_direct_gap_eV": 6.55, "magnetic_order": "none"}, "notes_on_the_results": {"notes": ["Relaxed NH₆AsO₄: space group I-42d, 24 atoms in the primitive cell, 9.35 Å³ per atom, 2.35 g/cm³", "Neighbours: N has 4 H at 1.03 Å. H1 has 2 O at 1.19 Å (176° apart). H2 has 1 N at 1.03 Å, and faces 1 O at 1.81 Å (N–H···O 161°). As has 4 O at 1.68 Å [AsO₄ tetrahedron]. O has 1 H at 1.19 Å and 1 As at 1.68 Å.", "Formation energy: −0.994 eV per atom, from N₂ molecules, H₂ molecules, black As (space group Cmce; HSEsol puts this form 19 meV per atom lower than grey As) and O₂ molecules.", "Magnetism: no moments.", "r²SCAN had relaxed the crystal to 9.34 Å³ per atom.", "Band gap (HSEsol): 6.41 eV, indirect, from a point near k = (0.36, 0.36, 0.02) to Γ. The least direct gap is 6.55 eV, at Γ. On this structure r²SCAN's gap is 5.21 eV, and its least direct gap is 5.33 eV. Here k is in the reciprocal axes of the conventional cell."]}, "run_times": {"this_calculation": ["r²SCAN single point, 3 runs (24 atoms): from 4 s (16 k-points) to 18 s (45 k-points, spin-polarised) on 4 vCPUs (AMD EPYC), summing to 32 s.", "r²SCAN relaxation (24 atoms, 45 k-points, 8 steps): 37 s on 4 vCPUs (AMD EPYC).", "r²SCAN relaxation (24 atoms, 192 k-points, 2 steps): 11 s on 16 vCPUs (AMD EPYC).", "HSEsol relaxation (24 atoms, 16 k-points, 8 steps): 1.8 min on 16 vCPUs (Intel Xeon).", "r²SCAN single point with band energies, 2 runs (24 atoms, 45 k-points): 9 s (bands at 14 k-points) and 13 s (bands at 37 k-points) on 4 vCPUs (AMD EPYC).", "HSEsol single point with band energies (24 atoms, 3×3×3 k-mesh, bands at 1 k-point): 13 s on 16 vCPUs (AMD EPYC).", "Together these used 42 vCPU-minutes."]}}